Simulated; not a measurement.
{"material": "amorphous Hf₅₁Si₃₇Al₁₂ oxide", "family": "amorphous high-κ oxides", "design": {"base": "Hf", "second": "Al", "second_percent": 12, "third": "Si", "third_percent": 37, "fourth": null, "fourth_percent": 0, "nitrogen": 0}, "nominal_atomic_percent": {"Al": 4.08, "Hf": 17.35, "O": 65.99, "Si": 12.59}, "method": "The learned potential PET-MAD-S 1.6 cooled 6 melts of about 99 atoms (starting temperature 4000 to 4500 K) at 89 to 99 K/ps, with its pressure corrected to DFT's, to 45% of their starting temperature, and then to 300 K in a few ps. r²SCAN+rVV10 then relaxed each glass's atoms and volume at 0 K. Springs kept the hot anions from pairing. So fast a quench leaves more disorder than a real glass has, and the composition may really crystallise or unmix. VASP then calculated the cells in r²SCAN+rVV10 at one k-point, without spin. A cell counts as relaxed if no force is over 0.15 eV/Å. A learned potential proposes how the ions follow a strain or a field, and directions in which it slides are pinned. That can leave one cell's modulus a fifth too high. The moduli are Voigt's averages, an upper bound. Neighbours are counted within 1.32 times the cation's usual distance to its three nearest anions, and their means are over the cations. The mean bond length averages each kind of bond's median. The formation energy is from the elements' crystals and molecules, whose runs had their own cutoff and k-meshes, with no correction. The electrons' responses are plain r²SCAN's. The spectrum is of independent electrons on a finer mesh, with the empty bands raised by HSE06's shift. Tauc's line is fitted where α is 30,000 to 200,000 per cm, and no gap is given where it ends well below the cells' lowest transitions. The index is at 633 nm, from ε∞ in a finite field, with that spectrum's dispersion.", "check_against_measurements": {"summary": "Against measurements on dense films and bulk glasses of oxides and oxynitrides, this method's mean error, and its root-mean-square error in a change, were: density 1% low and 5% (45 cases); Young's modulus 18% low and 21% (29 cases); index 1% high and 3% (34 cases); dielectric constant κ 3% low and 37% (76 cases); Tauc gap 13% low and 23% (31 cases, and 1 with no value). Over amorphous materials of all sorts, they were 1% high and 2% for 50 bond lengths, and 1% high and 13% for 53 coordination numbers. No formation energy or thermal conductivity was compared.", "properties": {"density": {"bar": "met", "least_change_taken_as_resolved": "12%"}, "Young's modulus": {"bar": "missed, with an error in a change of 21% (23% among films), against a bar of 11% and 64% for predicting no change", "least_change_taken_as_resolved": "26%"}, "refractive index": {"bar": "missed, with an error in a change of 4.1% among films, against a bar of 3.5% and 19% for predicting no change", "least_change_taken_as_resolved": "7%"}, "dielectric constant κ": {"bar": "missed, with an error in a change of 37% (45% among films), against a bar of 15% and 90% for predicting no change", "least_change_taken_as_resolved": "57%"}, "Tauc gap": {"bar": "missed, with an error in a change of 23%, against a bar of 9% and 39% for predicting no change", "least_change_taken_as_resolved": "26%"}, "mean bond length": {"bar": "missed, with an error in a change of 2.7% among films, against a bar of 2% and 22% for predicting no change", "least_change_taken_as_resolved": "4%"}, "mean coordination number": {"bar": "missed, with an error in a change of 13% (15% among films), against a bar of 10% and 69% for predicting no change", "least_change_taken_as_resolved": "17%"}}}, "density_g_per_cm3": {"mean": 6.141, "standard_error": 0.109, "cells": 6}, "youngs_modulus_gpa": {"mean": 105.918, "standard_error": 5.708, "cells": 6}, "refractive_index": {"mean": 1.829, "standard_error": 0.007, "cells": 4}, "static_dielectric_constant": {"mean": 11.023, "standard_error": 0.337, "cells": 4}, "tauc_gap_ev": {"mean": 5.979, "standard_error": 0.04, "cells": 4}, "mean_coordination": {"mean": 5.173, "standard_error": 0.039, "cells": 6}, "mean_bond_length_angstrom": {"mean": 1.93, "standard_error": 0.004, "cells": 6}, "formation_energy_ev_per_atom": {"mean": -3.354, "standard_error": 0.008, "cells": 6}, "reuss_lower_bound_on_youngs_modulus_gpa": 85.761, "neighbours": {"Al": {"O": {"number": 4.75, "median_distance_angstrom": 1.829}}, "Hf": {"O": {"number": 6.097, "median_distance_angstrom": 2.094}}, "O": {"Al": {"number": 0.291, "median_distance_angstrom": 1.829}, "Hf": {"number": 1.602, "median_distance_angstrom": 2.094}, "Si": {"number": 0.773, "median_distance_angstrom": 1.628}}, "Si": {"O": {"number": 4.04, "median_distance_angstrom": 1.628}}}, "spectrum": {"note": "Near and below the gap it includes the defect states that so fast a quench leaves.", "photon_energy_ev": [5.0, 5.5, 6.0, 6.5, 7.0, 7.5, 8.0, 8.5, 9.0], "epsilon_2": [0.0, 0.0, 0.03, 0.299, 1.09, 2.085, 2.881, 3.297, 3.306]}, "notes_on_the_results": {"remarks": ["HSE06's highest filled and lowest empty levels at Γ, which may be a defect's, lie 5.77, 5.70, 5.72, 5.57 eV apart in the cells. It puts the six levels on each side of the gap 1.16 eV further apart, on average, than r²SCAN does.", "Tauc's line is fitted to the cells' mean r²SCAN spectrum of independent electrons, raised by that much, where α is 30,000 to 200,000 cm⁻¹. α first reaches 10,000 cm⁻¹ at 6.15 eV and 100,000 cm⁻¹ at 6.80 eV.", "The cells' own indices are 1.826, 1.844, 1.811, 1.835, and those cells' mean density is 6.101 g/cm³."]}, "run_times": ["melt and quench on the learned potential PET-MAD-S 1.6 (with VASP's single points, to correct its pressure), 6 runs (97 to 100 atoms): 5,259 to 11,950 s each on 4 vCPUs (AMD EPYC).", "r²SCAN+rVV10 relaxation in VASP, 6 runs (97 to 100 atoms): 222 to 685 s each on 16 vCPUs (AMD EPYC, Intel Xeon).", "r²SCAN response to a field in VASP, 4 runs (97 to 100 atoms): 669 to 1,585 s each on 16 vCPUs (AMD EPYC, Intel Xeon).", "r²SCAN+rVV10 force constants in VASP, 4 runs (97 to 100 atoms): 601 to 710 s each on 16 vCPUs (AMD EPYC, Intel Xeon).", "r²SCAN+rVV10 elastic constants in VASP, 6 runs (97 to 100 atoms): 646 to 1,254 s each on 16 vCPUs (AMD EPYC, Intel Xeon).", "HSE06 levels in VASP, 4 runs (97 to 100 atoms): 110 to 229 s each on 16 vCPUs (AMD EPYC, Intel Xeon).", "r²SCAN optical spectrum in VASP, 4 runs (97 to 100 atoms): 458 to 823 s each on 16 vCPUs (AMD EPYC)."]}